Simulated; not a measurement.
{"fragment": "vtms", "formula": "SiC5H12", "abbreviations": {"vtms": "vinyltrimethylsilane, SiC5H12"}, "face": "θ-CuAl₂(001)", "about": "Part of a network of reactions for the thermal atomic layer deposition of CuAl2 on itself. The slab was cut from the crystal at rev-vdW-DF2's lattice (a = 6.044, c = 4.870 Å), and is 7.1 Å thick, with its lowest 55% of atoms held and Al outermost. In rev-vdW-DF2 it had the lowest surface energy of 29 endings of 9 low-index faces that aren't polar, each in its smallest cell, at chemical potentials midway between those of the film's equilibria with its two neighbouring solids. In rev-vdW-DF2's tests of this slab with Cl, CO and an adatom, a finer k-mesh than the energies' moved an energy of adsorption by up to 0.07 eV (5.8%), a wider cell (where the site was the same) by 0.02 eV (1.8%), and more held layers by 0.10 eV (8.0%), where the percentages are of those energies' mean size. The film is taken to be this form of the crystal, though it may grow in another, or be amorphous.", "method": "Plane-wave PAW DFT. rev-vdW-DF2 made the structures and vibrations, from starts that learned potentials proposed, and r²SCAN+rVV10, optB88-vdW and RPBE are single points on those structures. optB88-vdW is close kin to rev-vdW-DF2, so their agreement shows little, and RPBE has no dispersion, so it binds large fragments too weakly. A star marks what is adsorbed. Each fragment is alone in its cell on a clean face, where a film that grows is crowded and rough. Energies are electronic, with no zero-point energy unless they say so. The slab is Al64Cu24, with its lowest 48 atoms held, in a cell of 1.46 nm² by 27.5 Å, with a dipole correction. Its k-mesh is 3×3 for structures and 3×3 for energies, which are extrapolated from a Gaussian smearing of 0.2 eV. Each energy had a search for lower electronic states. rev-vdW-DF2's also tested for a magnet, and the other methods have spin only where it found one. Free molecules and solids were relaxed in rev-vdW-DF2 too, in cells and meshes of their own, and each method has one cutoff for them and the slab. Atoms count as bonded within 1.22 times the sum of their covalent radii plus 0.1 Å, and hollows of different stacking aren't told apart. Wavenumbers are with the slab held still, so by the reduced mass the stretch of a bond to one of its atoms is too low, by up to about half where that atom is much the lighter.", "search": "The learned potential PET-MAD relaxed 112 starts, which were made by bringing the free molecule down onto the face, so a form that lies behind a barrier isn't among them. It then tried 96 changes to the lowest. Another learned potential relaxed 144 more starts. DFT relaxed 5 of the proposed structures.", "known_errors": ["Against 9 binding energies of H, O and small molecules on Ru, Rh and Ir, derived from measurements, the mean absolute error was 0.33 eV (29% of the mean size) in rev-vdW-DF2, 0.49 (43%) in r²SCAN+rVV10, 0.33 (29%) in optB88-vdW and 0.29 (25%) in RPBE. In rev-vdW-DF2, all of them were too strong. RPBE's error is mostly that of NH₃ and two alkanes, which it binds too weakly or not at all. In rev-vdW-DF2, 7 differences between them of over 0.2 eV (0.61 on average) were 25% off, and 100% had the right sign. So rev-vdW-DF2 missed our pass mark (0.2 eV and 25%, with differences under 50% off and 85% right in sign). Trends between faces are barely tested. No measured case had a halogen, a precursor or a large ligand, or was on Mo or a compound.", "A random 75 early fragments were searched again, about three times as hard and from another seed. In rev-vdW-DF2 that found a state over 0.1 eV lower (3% of a mean formation energy) in 6 of them, by at most 0.8 eV. The larger ones among them had had about 50 to 65 starts on PET-MAD, where later ones have 112."], "adsorption_energy_eV": {"reaction": "vtms(g) → vtms*", "rev-vdW-DF2": -1.48, "r²SCAN+rVV10": -1.71, "optB88-vdW": -1.58, "RPBE": -0.54, "range": "1.17 eV, 88% of their mean size (0.23 eV without RPBE)", "signs": "agree"}, "formation_energy_eV": {"reaction": "5 CH4(g) + SiH4(g) → vtms* + 6 H2(g)", "rev-vdW-DF2": 1.66, "r²SCAN+rVV10": 1.76, "optB88-vdW": 1.5, "RPBE": 3.15, "range": "1.65 eV, 82% of their mean size (0.26 eV without RPBE)", "signs": "agree"}, "desorption": {"about": "Whole, by detailed balance with an ideal gas, assuming that every collision sticks with no barrier, on 15 sites a nm². It may react sooner. The adsorbate's atoms vibrate harmonically on a rigid slab, with imaginary modes and those under 50 cm⁻¹ raised to that, which understates the entropy of what is loosely bound.", "°C": [200, 300, 400], "rev-vdW-DF2_zero_point_change_on_adsorbing_eV": -0.01, "free_energy_of_adsorption_at_10_Pa_eV": {"rev-vdW-DF2": [-0.1, 0.18, 0.47], "r²SCAN+rVV10": [-0.33, -0.04, 0.24], "optB88-vdW": [-0.21, 0.08, 0.36]}, "log10_rate_constant_per_s": {"rev-vdW-DF2": [2.8, 5.5, 7.3], "r²SCAN+rVV10": [0.4, 3.5, 5.6], "optB88-vdW": [1.7, 4.6, 6.5], "range": [2.4, 2.0, 1.7]}, "unbound_at_this_structure_or_too_weakly_bound_for_a_rate_in": ["RPBE"]}, "in_rev-vdW-DF2": {"bonded": "C to 1 Al (×2)", "bonds_to_the_slab_Å": {"C1–Al(s)": [2.01], "C4–Al(s)": [2.01]}, "own_bonds_Å": {"C1–C4": 1.55, "C4–Si6": 1.89, "Si6–C7": 1.89, "Si6–C11": 1.89, "Si6–C15": 1.89}, "bader_charge_e": -1.4, "bader_charges_e": {"C1": -0.65, "C4": -1.32, "Si6": 2.77, "C7": -0.69, "C11": -0.7, "C15": -0.7}, "work_function_eV": {"clean": 4.06, "with_it": 4.01}, "largest_move_of_a_slab_atom_Å": 0.56, "wavenumbers_cm-1": "32 47 62 105 125 144 148 156 162 175 207 212 249 301 422 501 590 600 658 666 672 690 728 749 822 826 837 898 936 1019 1075 1205 1230 1231 1240 1369 1395 1400 1403 1410 1413 1419 2830 2867 2916 2918 2923 2936 2987 2995 2999 3000 3006 3014", "poses_and_their_eV_above_it_on_the_structures_mesh": [["C to 1 Al (×2)", 0.0], ["C to 1 Al (×2)", 0.17], ["C to 1 Al (×2)", 0.21]], "structure_Å": "C1 0.00 0.00 1.97; H2 -0.73 -0.81 2.19; H3 0.78 -0.08 2.75; C4 -0.69 1.39 2.02; H5 0.10 2.18 2.08; Si6 -1.73 1.61 3.58; C7 -0.71 1.09 5.08; H8 -0.44 0.03 5.05; H9 0.23 1.67 5.15; H10 -1.27 1.26 6.01; C11 -2.22 3.42 3.79; H12 -1.34 4.08 3.75; H13 -2.71 3.58 4.77; H14 -2.92 3.75 3.01; C15 -3.28 0.54 3.51; H16 -3.96 0.87 2.70; H17 -3.03 -0.52 3.33; H18 -3.83 0.60 4.46; Al(s) 0.83 -0.55 0.22; Al(s) -1.60 1.90 0.31"}, "run_times": ["a search for a fragment's poses with the learned potential PET-MAD (106 atoms): 1,467 s on 16 vCPUs (AMD EPYC).", "relaxations with a learned potential, and not DFT (106 atoms): 35 s on one shared H100.", "rev-vdW-DF2 relaxation of a slab, 6 runs (88 to 106 atoms): 45 to 736 s each on 16 vCPUs (AMD EPYC).", "rev-vdW-DF2 single point on a slab, with a search for lower electronic states, 3 runs (88 to 106 atoms): 40 to 469 s each on 16 vCPUs (AMD EPYC).", "r²SCAN+rVV10 single point on a slab, with a search for lower electronic states, 2 runs (88 to 106 atoms): 124 to 238 s each on 16 vCPUs (AMD EPYC).", "optB88-vdW single point on a slab, with a search for lower electronic states, 2 runs (88 to 106 atoms): 56 to 78 s each on 16 vCPUs (AMD EPYC, Intel Xeon).", "RPBE single point on a slab, with a search for lower electronic states, 2 runs (88 to 106 atoms): 32 to 85 s each on 16 vCPUs (AMD EPYC).", "rev-vdW-DF2 force constants of an adsorbate by finite differences in the DFT code, 3 runs (106 atoms): 1,393 to 1,557 s each on 16 vCPUs (AMD EPYC)."]}